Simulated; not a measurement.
{"formula": "C", "space_group": "Fd-3m", "property": "a dopant's or impurity's charge states, levels and formation energy", "of": {"defect": "Fe on C's site"}, "series": ["Guests on C's site in C (Fd-3m)", "Fe on C's site in different crystals"], "results": {"r²SCAN": {"method": {"name": "r²SCAN supercell at one k-point, searched from several starting structures in PBEsol, corrected for its size, and set against HSE06's band edges, with the energies of the states that are stable or nearly so from a larger supercell of 280 atoms", "program": "VASP 6.6.1 for the supercells and the alignment of the band edges, and our DFT code for the host's permittivities, gap in HSE06 and competing phases, with our own scripts for the search, the relaxations and the size correction", "known_error": "As it's run here, against 45 measured levels of 3d metals on a site (19 in Si or Ge), this method was 0.21 eV off on average, or 17% of the gap (101% at worst), and mostly too high, where guessing mid-gap is 24% off. Any that it didn't find in the gap (8) count as at its edge. That missed our pass mark, since it often mistook the change from one guest to another. As it's run here, 30 levels of 3d metals were 0.19 eV from measured ones on average, or 22% of their mean depth, and mostly too high. Any that it didn't find in the gap (1) count as at its edge. The tests of the method as it's run here weren't blind: the calculation, and our rules for which values count, were refined after results on those cases had been seen, though nothing was fitted to them. With earlier builds and no larger supercell, a blind test passed our mark on 28 levels of Ti to Cu, nearly all in tetrahedral semiconductors, whose depths were 0.18 eV from measured ones on average (21% of the mean depth), though both in gaps of over 3.5 eV were 0.8 eV too high. Formation energies were checked only for 8 interstitial 3d metals in Si, and were 0.43 eV (16%) from measured ones on average, and mostly too low.", "formation_energies": "They are VASP's, all lowered by 0.11 eV, which is our DFT code's difference from it on single points at a charge of 0, each with its own elements. That is because VASP's PAW files here are lighter."}, "values": {"host_band_gap_in_HSE06_eV": 5.3, "stable_charges": [1, 0, -1], "transition_levels": [{"charges": "+1/0", "above_valence_band_eV": 0.49, "below_conduction_band_eV": 4.8}, {"charges": "0/-1", "above_valence_band_eV": 4.2, "below_conduction_band_eV": 1.1}], "formation_energy_with_fermi_level_at_valence_band_top_eV": {"+1": 5.94, "0": 6.43, "-1": 10.64, "-2": 16.36}, "formation_energy_with_fermi_level_in_mid_gap_eV": 6.43, "growth_for_these_energies": {"favours_the_defect": "most", "chemical_potentials_from_elements_at_0_K_eV": {"Fe": 0.0, "C": 0.12}, "in_equilibrium_with": ["elemental Fe"]}, "unpaired_electrons": {"+1": 1, "0": 0, "-1": 1}}, "bader_charges": {"method": "Bader's partition of r²SCAN's density in our DFT code, on VASP's structures and spins, in units of e. They are usually much smaller than formal charges.", "by_the_cell's_charge": {"+1": {"guest": 0.91, "atom_that_it_replaces": 0.0, "nearest_neighbours": [{"element": "C", "count": 4, "mean_charge": -0.22, "in_the_perfect_crystal": 0.0}]}, "0": {"guest": 0.8, "atom_that_it_replaces": 0.0, "nearest_neighbours": [{"element": "C", "count": 4, "mean_charge": -0.19, "in_the_perfect_crystal": 0.0}]}, "−1": {"guest": 0.76, "atom_that_it_replaces": 0.0, "nearest_neighbours": [{"element": "C", "count": 4, "mean_charge": -0.19, "in_the_perfect_crystal": 0.0}]}}}, "second_code": {"method": "Our DFT code repeated the stable states in r²SCAN as single points on VASP's structures and spins, with its own PAW files and its own energies of the elements. It then searched each for a lower electronic state, with the spin free and the atoms held. The structures, the band edges, any change in a larger supercell and any hydrogen-like estimate are taken from the first calculation, so those aren't checked.", "levels_above_valence_band": {"(+1/0)": {"VASP_eV": 0.49, "dft_eV": 0.56, "difference_as_percent_of_the_gap": 1.1}, "(0/−1)": {"VASP_eV": 4.2, "dft_eV": 4.21, "difference_as_percent_of_the_gap": 0.2}}, "formation_energy_from_the_elements_in_mid_gap": {"VASP_eV": 6.43, "dft_eV": 6.32, "difference_as_percent": -1.7}, "search_by_charge": {"+1": "It found no state more than 0.05 eV lower.", "0": "It found no state more than 0.05 eV lower.", "−1": "It found no state more than 0.05 eV lower."}}, "g0w0": {"method": "Our DFT code ran G₀W₀ from r²SCAN, without spin–orbit coupling, on the host's own cell, with a k-mesh of 6×6×6, and on the defect's closed shells, with the supercell's 128 sites and one k-point. A closed shell's quasiparticle gives the level with the atoms held, and our own code corrects that for the cell's size, taking its charge as a point. VASP's energy of the relaxation that follows is added where an electron leaves, and subtracted where one arrives. A level that takes several electrons at once is the mean of its steps. These levels weren't converged in the cell's size or checked against measurements, and a d or f level can depend strongly on the functional from which G₀W₀ starts.", "host's_gap_eV": 5.78, "levels": {"(+1/0)": {"r²SCAN's_level_as_percent_of_HSE06's_gap": 9, "G₀W₀'s_level_above_its_valence_band_eV": 0.73, "as_percent_of_its_gap": 13, "steps": [{"from_charge": 0, "to_charge": 1, "G₀W₀'s_level_with_the_atoms_held_eV": 0.69, "r²SCAN's_relaxation_energy_eV": 0.05, "change_in_a_larger_supercell_eV": -0.01}]}, "(0/−1)": {"r²SCAN's_level_as_percent_of_HSE06's_gap": 79, "G₀W₀'s_level_above_its_valence_band_eV": 4.44, "as_percent_of_its_gap": 77, "steps": [{"from_charge": 0, "to_charge": -1, "G₀W₀'s_level_with_the_atoms_held_eV": 4.67, "r²SCAN's_relaxation_energy_eV": 0.26, "change_in_a_larger_supercell_eV": 0.03}]}}}}, "HSE06": {"method": {"name": "HSE06 supercell at one k-point, with the atoms relaxed from where r²SCAN left them after a search in PBEsol, and corrected for its size, with r²SCAN's changes of energy in a larger supercell of 280 atoms", "program": "Our DFT code, after the semilocal runs in VASP 6.6.1, with our own scripts for the search, the relaxations and the size correction", "known_error": "As it's run here, against 45 measured levels of 3d metals on a site (19 in Si or Ge), this method was 0.18 eV off on average, or 16% of the gap (101% at worst), where guessing mid-gap is 24% off. Any that it didn't find in the gap (7) count as at its edge. That missed our pass mark, since it often mistook the change from one guest to another. As it's run here, 30 levels of 3d metals were 0.18 eV from measured ones on average, or 21% of their mean depth. Any that it didn't find in the gap (5) count as at its edge. The tests of the method as it's run here weren't blind: the calculation, and our rules for which values count, were refined after results on those cases had been seen, though nothing was fitted to them."}, "values": {"host_band_gap_eV": 5.3, "stable_charges": [1, 0, -1], "transition_levels": [{"charges": "+1/0", "above_valence_band_eV": 0.4, "below_conduction_band_eV": 4.89}, {"charges": "0/-1", "above_valence_band_eV": 3.99, "below_conduction_band_eV": 1.31}], "capture_of_a_carrier": {"charge_before": -1, "captures": "hole", "zero_phonon_line_eV": 3.99, "relaxation_energy_eV": 0.31, "mean_phonon_energy_meV": 96, "huang_rhys_factor": 3.3, "classical_barrier_to_nonradiative_capture_eV": 10.82, "emission_peak_if_radiative_eV": 3.68, "emission_width_at_300_K_eV": 0.42}}}, "DD-RSH-CAM": {"method": {"name": "DD-RSH-CAM supercell at one k-point, with the atoms relaxed from where r²SCAN left them after a search in PBEsol, and corrected for its size, with r²SCAN's changes of energy in a larger supercell of 280 atoms", "program": "Our DFT code, after the semilocal runs in VASP 6.6.1, with our own scripts for the search, the relaxations and the size correction", "known_error": "As it's run here, against 42 measured levels of 3d metals on a site (19 in Si or Ge), this method was 0.23 eV off on average, or 19% of the gap (89% at worst), where guessing mid-gap is 24% off. Any that it didn't find in the gap (7) count as at its edge. That missed our pass mark, since it often mistook the change from one guest to another. It gave no value for 3 more. As it's run here, 27 levels of 3d metals were 0.44 eV from measured ones on average, or 51% of their mean depth. We count that as a miss. Any that it didn't find in the gap (7) count as at its edge. It gave no value for 3 more, which may be the harder ones. The tests of the method as it's run here weren't blind: the calculation, and our rules for which values count, were refined after results on those cases had been seen, though nothing was fitted to them."}, "values": {"host_band_gap_eV": 5.56, "stable_charges": [1, 0, -1], "transition_levels": [{"charges": "+1/0", "above_valence_band_eV": 0.73, "below_conduction_band_eV": 4.82}, {"charges": "0/-1", "above_valence_band_eV": 3.95, "below_conduction_band_eV": 1.61}], "capture_of_a_carrier": {"charge_before": -1, "captures": "hole", "zero_phonon_line_eV": 3.95, "relaxation_energy_eV": 0.35, "mean_phonon_energy_meV": 99, "huang_rhys_factor": 3.6, "classical_barrier_to_nonradiative_capture_eV": 9.16, "emission_peak_if_radiative_eV": 3.6, "emission_width_at_300_K_eV": 0.45}}}}, "formation_energy_from_the_elements_in_mid_gap": {"about": "The guest comes from its element at 0 K, and any atom that it replaces returns to its own, so no compound limits their chemical potentials. The Fermi level is in the middle of HSE06's gap, and each method has its own lowest charge there. The elements have r²SCAN's structures and magnetic orders in each method, but for weak moments and moves worth under 0.05 eV, and any change that r²SCAN found in a larger supercell is added in each. Unless it's noted otherwise, the r²SCAN and rev-vdW-DF2 values are VASP's, shifted by our DFT code's difference from it on single points in r²SCAN. The HSE06 value comes from the same code and supercells as its levels, with no dispersion forces. The rev-vdW-DF2 value comes from single points in VASP on r²SCAN's structures and spins, at each charge within 0.5 eV of the lowest in r²SCAN. HSE06's and rev-vdW-DF2's formation energies haven't been checked against measurements. HSE06's value rests on elemental Fe, and a hybrid is poorly suited to a magnetic metal.", "r²SCAN": {"program": "VASP, shifted towards our DFT code", "charge": 0, "energy_eV": 6.32}, "HSE06": {"program": "our DFT code", "charge": 0, "energy_eV": 6.73, "by_charge_with_fermi_level_at_valence_band_top_eV": {"+1": 6.33, "0": 6.73, "−1": 10.72}}, "rev-vdW-DF2": {"program": "VASP, shifted towards our DFT code", "charge": 0, "energy_eV": 6.18}, "agreement": {"on_the_sign": "they agree", "spread_eV": 0.55, "spread_as_percent_of_the_mean_size": 9}}, "explaining_quantities": {"about": "These are for the first supercell, and the charges that came out stable, except those whose energy is only an estimate. Each functional relaxes from the last one's structure, and stops once it's predicted to gain under 8 meV more (16 in r²SCAN, after its first step), so distances may be a few hundredths of an Å off its own minimum, or still the last one's. One k-point can split bonds that should be equal, by as much as 6% for a soft centre in a narrow gap, and so a splitting of that size doesn't show a real distortion. A guest's move off its site may be false too. Orbitals are Kohn–Sham ones at the supercell's one k-point, which misses the band edges, and count from that functional's own valence-band top with no correction for the cell's charge, so they aren't transition levels. The nearest atoms needn't all be bonded.", "host_band_edges_on_r²SCAN's_structure_with_the_mean_potentials_aligned": {"r²SCAN": {"valence_band_top_eV": 0.0, "conduction_band_bottom_eV": 4.33}, "HSE06": {"valence_band_top_eV": -0.6, "conduction_band_bottom_eV": 4.7}}, "host_static_permittivity_in_r²SCAN_principal_values": [5.8, 5.8, 5.8], "r²SCAN": {"moments_and_shares": "within VASP's atomic spheres", "nearest_atoms_of_the_replaced_atom_Å": {"C": [1.54, 1.54, 1.54, 1.54]}, "by_charge": {"+1": {"no_atom_moved_in_this_functional": true, "nearest_atoms_Å": {"C": [1.74, 1.74, 1.75, 1.75]}, "guest_off_its_site_Å": 0.03, "largest_move_of_a_host_atom_Å": 0.22, "the_cell's_moment_μB": 1, "moment_on_the_guest_μB": 1.03, "highest_filled_orbital": {"eV": -0.44, "percent_on_the_guest": 34}, "lowest_empty_orbital": {"eV": 0.23, "percent_on_the_guest": 87}}, "0": {"no_atom_moved_in_this_functional": true, "nearest_atoms_Å": {"C": [1.73, 1.73, 1.73, 1.73]}, "guest_off_its_site_Å": 0.01, "largest_move_of_a_host_atom_Å": 0.2, "the_cell's_moment_μB": 0, "highest_filled_orbital": {"eV": 0.37, "percent_on_the_guest": 87}, "lowest_empty_orbital": {"eV": 3.35, "percent_on_the_guest": 62}}, "-1": {"no_atom_moved_in_this_functional": true, "nearest_atoms_Å": {"C": [1.73, 1.73, 1.75, 1.75]}, "guest_off_its_site_Å": 0.1, "largest_move_of_a_host_atom_Å": 0.25, "the_cell's_moment_μB": 1, "moment_on_the_guest_μB": 0.62, "highest_filled_orbital": {"eV": 3.21, "percent_on_the_guest": 62}, "lowest_empty_orbital": {"eV": 4.18, "percent_on_the_guest": 60}}}}, "HSE06": {"moments_and_shares": "Hirshfeld's and Voronoi's, in our DFT code", "nearest_atoms_of_the_replaced_atom_Å": {"C": [1.54, 1.54, 1.54, 1.54]}, "by_charge": {"+1": {"nearest_atoms_Å": {"C": [1.73, 1.73, 1.75, 1.75]}, "guest_off_its_site_Å": 0.04, "largest_move_of_a_host_atom_Å": 0.22, "the_cell's_moment_μB": 1, "moment_on_the_guest_μB": 1.11, "highest_filled_orbital": {"eV": -0.49, "percent_on_the_guest": 2}, "lowest_empty_orbital": {"eV": 2.04, "percent_on_the_guest": 75}}, "0": {"nearest_atoms_Å": {"C": [1.72, 1.72, 1.73, 1.73]}, "guest_off_its_site_Å": 0.01, "largest_move_of_a_host_atom_Å": 0.19, "the_cell's_moment_μB": 0, "highest_filled_orbital": {"eV": -0.35, "percent_on_the_guest": 6}, "lowest_empty_orbital": {"eV": 4.35, "percent_on_the_guest": 40}}, "-1": {"nearest_atoms_Å": {"C": [1.74, 1.74, 1.74, 1.74]}, "guest_off_its_site_Å": 0.1, "largest_move_of_a_host_atom_Å": 0.25, "the_cell's_moment_μB": 1, "moment_on_the_guest_μB": 0.67, "highest_filled_orbital": {"eV": 2.94, "percent_on_the_guest": 36}, "lowest_empty_orbital": {"eV": 5.23, "percent_on_the_guest": 38}}}}, "DD-RSH-CAM": {"moments_and_shares": "Hirshfeld's and Voronoi's, in our DFT code", "nearest_atoms_of_the_replaced_atom_Å": {"C": [1.54, 1.54, 1.54, 1.54]}, "by_charge": {"+1": {"nearest_atoms_Å": {"C": [1.75, 1.75, 1.76, 1.76]}, "guest_off_its_site_Å": 0.04, "largest_move_of_a_host_atom_Å": 0.23, "the_cell's_moment_μB": 1, "moment_on_the_guest_μB": 1.69, "highest_filled_orbital": {"eV": -0.47, "percent_on_the_guest": 2}, "lowest_empty_orbital": {"eV": 3.06, "percent_on_the_guest": 29}}, "0": {"nearest_atoms_Å": {"C": [1.72, 1.72, 1.73, 1.73]}, "guest_off_its_site_Å": 0.02, "largest_move_of_a_host_atom_Å": 0.19, "the_cell's_moment_μB": 0, "highest_filled_orbital": {"eV": -0.38, "percent_on_the_guest": 3}, "lowest_empty_orbital": {"eV": 4.82, "percent_on_the_guest": 38}}, "-1": {"nearest_atoms_Å": {"C": [1.74, 1.74, 1.75, 1.75]}, "guest_off_its_site_Å": 0.1, "largest_move_of_a_host_atom_Å": 0.26, "the_cell's_moment_μB": 1, "moment_on_the_guest_μB": 0.82, "highest_filled_orbital": {"eV": 2.56, "percent_on_the_guest": 28}, "lowest_empty_orbital": {"eV": 5.64, "percent_on_the_guest": 36}}}}}, "structure": {"host": {"relaxed_in": "r²SCAN", "relaxed_by": "our DFT code", "origin_choice": 2, "cell": {"a": 3.56}, "sites": [["C", "8a", 0.125, 0.125, 0.125]], "starting_structure": "a measured one from the Crystallography Open Database"}, "defect_in_r²SCAN": {"supercell_vectors_Å": [[7.119, -7.119, 0.0], [7.119, 0.0, 7.119], [0.0, -7.119, 7.119]], "the_16_nearest_atoms_from_the_guest_by_charge_Å": {"+1": [["C", -0.98, 1.02, 1.01], ["C", -0.98, -1.02, -1.01], ["C", 1.04, -1.0, 0.99], ["C", 1.04, 1.0, -0.99], ["C", -1.77, 0.0, -1.8], ["C", -1.77, 0.0, 1.8], ["C", -1.78, -1.81, 0.0], ["C", -1.78, 1.81, 0.0], ["C", 0.03, -1.8, 1.8], ["C", 0.03, 1.8, -1.8], ["C", 0.04, -1.8, -1.8], ["C", 0.04, 1.81, 1.8], ["C", 1.83, 0.0, 1.8], ["C", 1.83, 0.0, -1.8], ["C", 1.84, -1.8, 0.0], ["C", 1.84, 1.81, 0.0]], "0": [["C", -0.99, 1.0, 1.0], ["C", -0.99, -1.0, -1.0], ["C", 1.01, -1.0, 1.0], ["C", 1.01, 1.0, -1.0], ["C", -1.79, 1.8, 0.0], ["C", -1.79, -1.8, 0.0], ["C", -1.79, 0.0, 1.8], ["C", -1.79, -0.01, -1.81], ["C", 0.01, 1.8, 1.8], ["C", 0.01, -1.8, -1.8], ["C", 0.02, -1.8, 1.8], ["C", 0.02, 1.8, -1.81], ["C", 1.81, -1.8, 0.01], ["C", 1.81, 1.8, -0.01], ["C", 1.81, -0.01, 1.8], ["C", 1.81, 0.01, -1.8]], "-1": [["C", 0.9, 1.05, -1.05], ["C", 0.9, -1.05, 1.05], ["C", -1.08, 0.97, 0.98], ["C", -1.08, -0.97, -0.98], ["C", 1.7, -1.81, 0.02], ["C", 1.7, 1.81, -0.02], ["C", 1.7, 0.02, -1.81], ["C", 1.7, -0.02, 1.81], ["C", -0.1, 1.8, 1.8], ["C", -0.1, -1.8, -1.8], ["C", -0.09, -1.82, 1.82], ["C", -0.09, 1.82, -1.82], ["C", -1.89, -1.8, -0.01], ["C", -1.89, 1.8, 0.01], ["C", -1.89, -0.01, -1.8], ["C", -1.89, 0.01, 1.8]]}}}, "notes": {"on all the methods": ["Charges from +2 to −4 were calculated, in a supercell of 128 atoms whose images lie 10.1 Å apart. There, at one mean-value k-point, away from Γ, VASP relaxed 49 defect structures with PBEsol, and then, with r²SCAN, the best at each charge that the defect held. A relaxation stops, often at its first step in the second functional, once it is predicted to gain under 4 meV more in the first or 8 meV in the second (16 after its first step), and that gain is counted. One that runs out of steps may have up to 50 meV left. The size correction (after Kumagai and Oba) uses a static permittivity of 5.8. Of the structures in PBEsol, 16 began from random distortions, at charges of +1, 0, −1 and −2. Where PBEsol left other forms near the best there, the lowest few were relaxed in r²SCAN too. That stage found no clearly lower state that is counted.", "Only the nearest neighbours are listed, so longer bonds may be left out.", "Every value leaves out spin–orbit coupling, which in r²SCAN hardly changes the host's gap.", "The host was relaxed with its symmetry kept. On a coarser k-mesh that both codes took, VASP's gap with the supercell's PAW files differs from our DFT code's in HSE06 by −0.018 eV (−0.3%), and in DD-RSH-CAM by −0.009 eV (−0.2%).", "DD-RSH-CAM's share of exact exchange comes from the electronic permittivity in r²SCAN, and wasn't made self-consistent. Fitted to the screening in the random-phase approximation on r²SCAN's bands, its inverse range is 1.68 Å⁻¹.", "The search can still miss a lower structure. In 91 settled defects of a random sample, twelve further random starting structures at each charge that they held lowered the least energy at some Fermi level by over 0.1 eV in 11, in r²SCAN's first supercell. The median of those falls was 0.4 eV (17% of the gap), and the largest 1.9 eV. Counting unstable charges too, 27 of 424 states fell by over 0.1 eV. This record's values include no such further random structures.", "To scale any error here, 0.1 eV is 1.9% of this crystal's gap in HSE06. The tests and other runs of ours that the methods' notes cite mostly used earlier builds of the programs."], "on r²SCAN": ["Aligned by the mean electrostatic potential, HSE06's valence-band top lies 0.60 eV below r²SCAN's, and its conduction-band bottom 0.38 eV above r²SCAN's, whose gap is 4.33 eV with the supercell's settings. Unless it is said below, a deep level stays put while those edges move, so its depth changes by that edge's shift.", "With r²SCAN, VASP also relaxed the states that are stable or nearly so in a larger supercell, of 280 atoms whose images lie 12.8 Å apart, and corrected them likewise. That changed their energies by −0.11 eV at +1, −0.12 eV at 0 and −0.08 eV at −1. The results include those changes, while the structures and the relaxation that follows a capture are the first cell's. Any other charge takes the change of the nearest one that was repeated. Counting from the valence-band top, the first cell alone gave (+1/0) at 0.51 eV; (0/−1) at 4.17 eV. A still larger cell might move the formation energy by up to as much again, either way.", "At a charge of −1, with one unpaired electron and 70% of the atoms' spin on one Fe, it has 4 C at 1.74 Å, where C had 4 C at 1.54 Å. At a charge of 0, it has 4 C at 1.73 Å, where C had 4 C at 1.54 Å. At a charge of +1, with one unpaired electron and 80% of the atoms' spin on one Fe, it has 4 C at 1.75 Å, where C had 4 C at 1.54 Å.", "At a charge of −1 the defect can capture a hole from the valence-band top, which frees 4.20 eV. By the forces that set off that motion, the phonons' mean energy is 88 meV, and so the Huang–Rhys factor is 2.9. That makes the band 0.35 eV wide at half its height in the cold, and 0.36 eV at 300 K. The two states' parabolas cross 15.5 eV up, which is the classical barrier to capture without light. Any error in HSE06's gap passes into these energies. Stiff modes rule the phonons' mean energy, so the Huang–Rhys factor is a lower bound. This isn't the light of a transition within Fe's own d or f shells, which wasn't calculated. In our tests of an earlier version of this method in GaN, emission peaks were 0.15 to 0.9 eV too low, or 4 to 26% of its gap.", "Where Fe has a partly filled d or f shell, its levels are less sure, since r²SCAN misplaces such a shell.", "With the Fermi level at the valence-band top, the formation energy is 23.24 eV at a charge of −3. By these runs that charge is never stable, and in a larger cell the defect may not keep it.", "The supercell's shape and volume were held, and the strain around this Fe reaches its images, so the formation energies may be too high or too low.", "The level (+1/0) lies inside r²SCAN's own valence band, and would leave the gap if it moved with that edge to HSE06's. HSE06 often makes so wide a gap too narrow, by a few tenths of an eV or, in the widest, by over 2 eV, so levels may lie further from one edge or both than is given, and one just inside the true gap may be missed. The edges' error also passes into the formation energies of charged states, and of those with a shallow or localised carrier.", "The chemical potentials rest on energies at 0 K in r²SCAN, by our DFT code, of the elements, the host and any competing phases, each relaxed within its symmetry and searched for lower magnetic states in small cells. Those phases were picked from lists of known and predicted crystals by earlier calculations and learned potentials' estimates, so one may have been missed. Unmeasured cells that seem to be only the host with a little of the guest weren't counted.", "Carbon's chemical potential is diamond's own, counted from graphite."], "on HSE06": ["Our DFT code then relaxed the perfect cell and six of the defect's structures in HSE06, on the same lattice. The perfect cell's atoms hardly moved. The valence-band top is the perfect cell's highest level, moved by HSE06's step from its k-point to the true top, and the gap of 5.3 eV is HSE06's by our DFT code.", "At each structure's end our DFT code searched for a lower electronic state, with the net spin free. The atoms were held in that search, so it can miss a state that is lower only once they have moved. For the states that count it found none more than 0.03 eV lower.", "With r²SCAN, VASP also relaxed the states that are stable or nearly so in a larger supercell, of 280 atoms whose images lie 12.8 Å apart, and corrected them likewise. That changed their energies by −0.11 eV at +1, −0.12 eV at 0 and −0.08 eV at −1. HSE06 wasn't run in that cell, and its energies at those charges are given the same changes. Any other charge takes the change of the nearest one that was repeated.", "As the Fermi level rises through the gap, the defect's charge goes from +1 to 0, then −1. (+1/0) lies 0.40 eV above the valence-band top and 4.89 eV below the conduction-band bottom. (0/−1) lies 3.99 eV above the valence-band top and 1.31 eV below the conduction-band bottom.", "Counting from the valence-band top, the study from r²SCAN's energies, in the same gap, has (+1/0) at 0.50 eV; (0/−1) at 4.20 eV.", "At a charge of −1, with one unpaired electron and 67% of the atoms' spin on one Fe, it has 4 C at 1.74 Å, where C had 4 C at 1.54 Å. At a charge of 0, it has 4 C at 1.73 Å, where C had 4 C at 1.54 Å. At a charge of +1, with one unpaired electron and 84% of the atoms' spin on one Fe, it has 4 C at 1.74 Å, where C had 4 C at 1.54 Å.", "The defect's own relaxation in HSE06 gained 0.01 eV at +1, 0.01 eV at 0, 0.01 eV at −1, 0.01 eV at −2 and 0.02 eV at −3.", "At a charge of −1 the defect can capture a hole from the valence-band top, which frees 3.99 eV. The atoms then move, by 1.0 amu^½ Å in mass-weighted distance, and give 0.31 eV to phonons, so the emission peaks at 3.68 eV. By the forces that set off that motion, the phonons' mean energy is 96 meV, and so the Huang–Rhys factor is 3.3. That makes the band 0.41 eV wide at half its height in the cold, and 0.42 eV at 300 K. The two states' parabolas cross 10.8 eV up, which is the classical barrier to capture without light. Any error in HSE06's gap passes into these energies. Stiff modes rule the phonons' mean energy, so the Huang–Rhys factor is a lower bound. This isn't the light of a transition within Fe's own d or f shells, which wasn't calculated. This hybrid's light, as it's calculated here, wasn't checked against measurement.", "Where Fe has a partly filled d or f shell, its levels are less sure, since its starting structures and spins come from semilocal functionals, and a hybrid too can misplace such a shell.", "HSE06 often makes so wide a gap too narrow, by a few tenths of an eV or, in the widest, by over 2 eV, so levels may lie further from one edge or both than is given, and one just inside the true gap may be missed."], "on DD-RSH-CAM": ["Our DFT code then relaxed the perfect cell and six of the defect's structures in DD-RSH-CAM, on the same lattice. The perfect cell's atoms hardly moved. The valence-band top is the perfect cell's highest level, moved by DD-RSH-CAM's step from its k-point to the true top, and the gap of 5.6 eV is DD-RSH-CAM's by our DFT code. DD-RSH-CAM's share of exact exchange falls from 100% at short range to 17% at long range, which is the inverse of the crystal's electronic permittivity, and is half way between at 0.3 Å.", "At each structure's end our DFT code searched for a lower electronic state, with the net spin free. The atoms were held in that search, so it can miss a state that is lower only once they have moved. For the states that count it found none more than 0.03 eV lower.", "With r²SCAN, VASP also relaxed the states that are stable or nearly so in a larger supercell, of 280 atoms whose images lie 12.8 Å apart, and corrected them likewise. That changed their energies by −0.11 eV at +1, −0.12 eV at 0 and −0.08 eV at −1. DD-RSH-CAM wasn't run in that cell, and its energies at those charges are given the same changes. Any other charge takes the change of the nearest one that was repeated.", "Counting from the valence-band top, the study from r²SCAN's energies, in HSE06's gap of 5.3 eV, has (+1/0) at 0.50 eV; (0/−1) at 4.20 eV. That puts (+1/0) 4.80 eV and (0/−1) 1.10 eV below HSE06's conduction-band bottom.", "At a charge of −1, with one unpaired electron and 77% of the atoms' spin on one Fe, it has 4 C at 1.75 Å, where C had 4 C at 1.54 Å. At a charge of 0, it has 4 C at 1.73 Å, where C had 4 C at 1.54 Å. At a charge of +1, with one unpaired electron and 70% of the atoms' spin on one Fe, it has 4 C at 1.76 Å, where C had 4 C at 1.54 Å.", "The defect's own relaxation in DD-RSH-CAM gained 0.01 eV at +1, 0.01 eV at 0, 0.02 eV at −1, 0.03 eV at −2 and 0.06 eV at −3.", "The atoms then move, by 1.0 amu^½ Å in mass-weighted distance, and give 0.35 eV to phonons, so the emission peaks at 3.60 eV. By the forces that set off that motion, the phonons' mean energy is 99 meV, and so the Huang–Rhys factor is 3.6. That makes the band 0.44 eV wide at half its height in the cold, and 0.45 eV at 300 K. The two states' parabolas cross 9.2 eV up, which is the classical barrier to capture without light. Any error in DD-RSH-CAM's gap passes into these energies. Stiff modes rule the phonons' mean energy, so the Huang–Rhys factor is a lower bound. This isn't the light of a transition within Fe's own d or f shells, which wasn't calculated. This hybrid's light, as it's calculated here, wasn't checked against measurement.", "Where Fe has a partly filled d or f shell, its levels are less sure, since its starting structures and spins come from semilocal functionals, and a hybrid too can misplace such a shell."]}, "run_times": ["HSE06 single point, with a search for lower states, in our DFT code, 2 runs (128 atoms): 8 to 14 s each on one H200.", "HSE06 relaxation, with a search for lower states, in our DFT code, 7 runs (128 atoms): 9 to 37 s each on one H200.", "HSE06 band edges of the host in our DFT code (2 atoms): 4 s on 16 vCPUs (AMD EPYC).", "DD-RSH-CAM single point, with a search for lower states, in our DFT code, 2 runs (128 atoms): 14 to 24 s each on one H200.", "DD-RSH-CAM relaxation, with a search for lower states, in our DFT code, 7 runs (128 atoms): 19 to 62 s each on one H200.", "DD-RSH-CAM band edges of the host in our DFT code (2 atoms): 6 s on 16 vCPUs (AMD EPYC).", "HSE06 single point of a reference in our DFT code, 2 runs (1 to 4 atoms): 16 to 43 s each on 8 vCPUs (AMD EPYC).", "r²SCAN single point, with a search for lower states, in our DFT code, 4 runs (128 atoms): 34 to 83 s each on 8 vCPUs (AMD EPYC).", "r²SCAN single point of a reference in our DFT code, 2 runs (1 to 4 atoms): 4 s each on 8 vCPUs (AMD EPYC).", "G₀W₀ of the host in our DFT code (2 atoms): 4 s on 32 vCPUs (AMD EPYC).", "G₀W₀ of a doped supercell in our DFT code (128 atoms): 45 s on 16 vCPUs (AMD EPYC)."]}